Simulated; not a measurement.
{"formula": "Ho4RuBr5", "space_group": "P4_2/nnm", "property": "electric field gradients and quadrupole couplings", "method": {"name": "r²SCAN+rVV10", "program": "our DFT code", "known_error": "In our tests on 74 crystals, 83 quadrupole couplings of various elements lay typically 10% from the measured ones, and within 25% four times in five, though small ones can be far off."}, "notes": ["The gradients are for atoms at rest. Vzz is the tensor's principal value of largest size. A coupling is the size of eQVzz/h, for the isotope's tabulated quadrupole moment Q (Stone, IAEA, INDC(NDS)-0833, 2021). A site's number counts its element's sites in the structure's order.", "Any hyperfine field from the 4f moments of Ho is left out.", "The remaining notes are on the crystal's structure and ground state.", "Ho is calculated as trivalent, with its 4f electrons held in the core, so their moment and levels are left out. Its PAW file is pslibrary's, regenerated with an added f projector that was set by agreement with VASP."], "caution": "Some of these results are doubtful; see the notes after them.", "structure": {"origin_choice": 2, "cell": {"a": 11.569, "c": 16.836}, "sites": [["Ho", "8m", 0.1176, 0.8824, 0.3435], ["Ho", "8m", 0.1366, 0.8634, 0.0216], ["Ho", "16n", 0.0805, 0.1331, 0.8267], ["Ru", "8m", 0.1471, 0.8529, 0.1797], ["Br", "8k", 0.1198, 0.1198, 0], ["Br", "8m", 0.1126, 0.8874, 0.838], ["Br", "8m", 0.122, 0.878, 0.5215], ["Br", "16n", 0.124, 0.1509, 0.3396]], "relaxed_in": "r²SCAN+rVV10", "starting_structure": "a calculated one from the Materials Project"}, "values": {"sites": {"Ho1": {"Vzz_1e21_V_per_m2": null}, "Ho2": {"Vzz_1e21_V_per_m2": null}, "Ho3": {"Vzz_1e21_V_per_m2": null}, "Ru": {"Vzz_1e21_V_per_m2": -0.83, "asymmetry": 0.34, "isotope": "101Ru", "quadrupole_coupling_size_MHz": 9.24, "highest_NQR_line_MHz": 2.71}, "Br1": {"Vzz_1e21_V_per_m2": 7.47, "asymmetry": 0.01, "Vzz_axis": "at 21° to its shortest bond (to Ho)", "isotope": "79Br", "quadrupole_coupling_size_MHz": 55.7, "highest_NQR_line_MHz": 27.9}, "Br2": {"Vzz_1e21_V_per_m2": 3.55, "asymmetry": 0.69, "Vzz_axis": "at 50° to its shortest bond (to Ho)", "isotope": "79Br", "quadrupole_coupling_size_MHz": 26.5, "highest_NQR_line_MHz": 14.3}, "Br3": {"Vzz_1e21_V_per_m2": -5.04, "asymmetry": 0.85, "Vzz_axis": "towards a neighbouring Ho", "isotope": "79Br", "quadrupole_coupling_size_MHz": 37.6, "highest_NQR_line_MHz": 20.9}, "Br4": {"Vzz_1e21_V_per_m2": 3.94, "asymmetry": 0.82, "Vzz_axis": "at 55° to its shortest bond (to Ho)", "isotope": "79Br", "quadrupole_coupling_size_MHz": 29.4, "highest_NQR_line_MHz": 16.3}}}, "ground_state": {"method": "r²SCAN+rVV10", "program": "our DFT code", "energy_above_hull_meV_per_atom": 0, "magnetic_order_without_4f_moments": "none"}, "notes_on_the_results": {"notes": ["In 10²¹ V/m², Vzz comes out as +10.5 (asymmetry 0.50) at Ho1, −14.0 (asymmetry 0.13) at Ho2 and −11.4 (asymmetry 0.72) at Ho3. That isn't given as a value, since the 4f electrons are frozen as a round shell, which leaves out their own gradient.", "By Löwdin's projections, Br1's p orbital along the axis of Vzz holds 1.73 electrons, and the two across it 1.81 each on average; Br3's p orbital along the axis of Vzz holds 1.82 electrons, and the two across it 1.78 each on average; Br4's p orbital along the axis of Vzz holds 1.76 electrons, and the two across it 1.81 each on average. These counts move charge from anions to cations, so they compare only between sites with like neighbours, and to about 0.03 electron. In our tests an imbalance of under 0.2 electron followed the gradient poorly.", "Where the asymmetry is near 1, Vzz's sign and axis say little.", "The remaining notes are on the crystal's structure and ground state.", "In r²SCAN+rVV10, a gap as narrow as this crystal's is often half the real one, or less."]}, "run_times": {"this_property": ["Our DFT code, r²SCAN+rVV10 single point with electric field gradients (80 atoms, 36 k-points): 3.5 min on 16 vCPUs (Intel Xeon).", "Our DFT code, r²SCAN+rVV10 single point (80 atoms, 36 k-points): 4.0 min on 16 vCPUs (Intel Xeon).", "Together these used 2.0 vCPU-hours."]}}